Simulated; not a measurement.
{"formula": "Ru2HfSn", "space_group": "Fm-3m", "property": "band gap", "method": {"name": "HSE06, without phonons or spin–orbit coupling, but for the values that name the coupling", "program": "dft"}, "notes": ["The change that spin–orbit coupling makes to the gap is from HSE06 made self-consistent with it."], "caution": "The crystal's structure or ground state is in some doubt; see the notes after the results.", "structure": {"cell": {"a": 6.403}, "sites": [["Ru", "8c", 0.25, 0.25, 0.25], ["Hf", "4a", 0, 0, 0], ["Sn", "4b", 0.5, 0.5, 0.5]], "relaxed_in": "r²SCAN", "starting_structure": "a calculated one from the Open Quantum Materials Database"}, "values": {"band_gap_eV": 0.35, "gap_type": "indirect", "valence_top_at": "Γ", "conduction_bottom_at": "X", "least_direct_gap_eV": 0.4, "least_direct_gap_at": "Γ", "band_gap_with_spin_orbit_eV": 0.33, "least_direct_gap_with_spin_orbit_eV": 0.37}, "ground_state": {"method": "r²SCAN", "program": "dft", "energy_above_hull_meV_per_atom": 0, "band_gap_eV": 0.0, "band_gap_with_spin_orbit_eV": 0.0, "magnetic_order": "none"}, "notes_on_the_results": {"notes": ["The remaining notes are on the crystal's structure and ground state.", "The ground state's bands, in r²SCAN, touch or overlap only slightly, and that functional can close a real gap."], "on_the_method": {"known_error": "In our tests on 13 compounds of Ru, Rh or Os without moments, to which it gave under 2.3 eV, HSE06's gap was always wider than the measured one, by 0.35 eV on average."}}, "run_times": {"this_property": ["HSE06 single point (4 atoms, 6×6×6 k-mesh): 12 s on 16 vCPUs (AMD EPYC).", "HSE06 single point with band energies, 3 runs (4 atoms, 6×6×6 k-mesh, bands at 2 k-points): 13 to 20 s each on 16 vCPUs (AMD EPYC), summing to 50 s.", "HSE06+SOC single point (4 atoms, 6×6×6 k-mesh): 59 s on 16 vCPUs (AMD EPYC).", "HSE06+SOC single point with band energies, 3 runs (4 atoms, 6×6×6 k-mesh, bands at 2 k-points): 93 s to 2.0 min each on 16 vCPUs (AMD EPYC), summing to 5.2 min.", "Together these used 1.9 vCPU-hours."]}}